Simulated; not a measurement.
{"formula": "La2O2(SO4)", "space_group": "C2/c", "property": "point defect", "of": {"defect": "interstitial Cu"}, "method": {"name": "r²SCAN supercell at one k-point, searched from several starting structures in PBEsol, corrected for its size, and set against HSE06's band edges", "program": "VASP 6.6.1, with our DFT code for the band edges and the permittivity, and pydefect 0.10.1 for the correction", "known_error": "This sort of defect wasn't checked systematically, but donors' levels deeper than 0.1 eV were 0.4 eV from measured ones on average, and anion vacancies' 0.6 eV; formation energies were 0.5 eV off for Schottky and Frenkel pairs, nearly all in halides, and a like calculation of neutral oxygen vacancies was 0.8 eV off."}, "notes": ["Charges from +3 to −3 were calculated, in a supercell of 72 atoms whose images lie 9.6 Å apart. There, at one mean-value k-point, away from Γ, VASP relaxed 16 defect structures with PBEsol, and then, with r²SCAN, the best at each charge that the defect held. A relaxation stops, often at its first step in the second functional, once it is predicted to gain under 4 meV more in the first or 8 meV in the second, and that gain is counted. One that runs out of steps may have up to 50 meV left. The size correction (after Kumagai and Oba) uses a static permittivity of 10.3 to 17.3 by axis.", "Each charge's spin was chosen at a k-point that splits degenerate levels, and in PBEsol unless another came close there, so a higher one may be the true one. Only its likeliest places were calculated, so a lower one may have been missed. Only the nearest neighbours are listed, so longer bonds may be left out.", "The remaining notes are on the crystal's structure and ground state.", "The gap in r²SCAN is typically 20 to 30% too narrow, by our tests."], "caution": "Some of these results are doubtful; see the notes after them.", "structure": {"cell": {"a": 14.409, "b": 4.288, "c": 8.389, "beta": 107.05}, "sites": [["La", "8f", 0.1673, 0.0057, 0.0836], ["S", "4e", 0, 0.442, 0.25], ["O", "8f", 0.001, 0.2387, 0.3941], ["O", "8f", 0.0888, 0.3657, 0.7931], ["O", "8f", 0.2473, 0.4869, 0.6236]], "relaxed_in": "r²SCAN", "starting_structure": "a calculated one from the Materials Project"}, "values": {"stable_charges": null, "transition_levels": null, "formation_energy_with_fermi_level_at_valence_band_top_eV": null, "formation_energy_with_fermi_level_in_mid_gap_eV": null}, "ground_state": {"method": "r²SCAN", "program": "our DFT code", "energy_above_hull_meV_per_atom": 0, "magnetic_order": "none"}, "notes_on_the_results": {"notes": ["The band edges are HSE06's, by our DFT code, 6.8 eV apart. Aligned by the mean electrostatic potential, HSE06's valence-band top lies 0.68 eV below r²SCAN's, and its conduction-band bottom 0.79 eV above r²SCAN's, whose gap is 5.33 eV with the supercell's settings. Unless it is said below, a deep level stays put while those edges move, so its depth changes by that edge's shift.", "The defect's levels aren't settled, since at a charge of −3 a run didn't finish or didn't settle.", "The study goes on without counting those runs of the defect, so none of the numbers below is settled. As the Fermi level rises through the gap, the defect's charge goes from +3 to +2, then +1, then −2. (+3/+2) lies 1.03 eV above the valence-band top and 5.76 eV below the conduction-band bottom. (+2/+1) lies 1.91 eV above the valence-band top and 4.88 eV below the conduction-band bottom. (+1/−2) lies 3.96 eV above the valence-band top and 2.84 eV below the conduction-band bottom. It takes more than one electron at once (negative U), and there the charge 0 lies 0.81 eV higher and −1 lies 0.38 eV higher.", "At a charge of +1, it has 2 O at 1.83 Å. At a charge of +2, with one unpaired electron and 50% of the atoms' spin on one Cu, it has 5 O at 1.98 to 2.11 Å. At a charge of +3, it has 5 O at 1.88 to 2.06 Å, and one La atom has moved 0.8 Å away from it. At a charge of −2, with one unpaired electron and 66% of the atoms' spin on one Cu and one S, it has 2 O at 1.80 Å and 1 S at 2.12 Å, and 2 O atoms have moved 0.8 to 1.0 Å off their sites.", "Formation energy, not settled: 3.59 eV with the Fermi level in mid-gap (−2.74 eV at the valence-band top and −1.52 eV at the conduction-band bottom), under the conditions of growth that favour the defect most, with a chemical potential, counted from the element at 0 K, of 0.00 eV for Cu, in equilibrium with elemental Cu. Where the energy is below zero, the defect would form until it had moved the Fermi level.", "At a charge of −2 the defect can capture a hole from the valence-band top, which frees 3.57 eV. Its luminescence isn't settled, since its levels aren't, so these numbers are only for information. The atoms then move, by 12.2 amu^½ Å in mass-weighted distance, and give 0.77 eV to phonons, so the emission peaks at 2.80 eV. Of that relaxation, 0.38 eV is the correction for the cell's size, mostly for the ions' polarisation beyond it. The motion and its forces are only those within the cell. By the forces that set off that motion, the phonons' mean energy is 77 meV, and so the Huang–Rhys factor is 10. That makes the band 0.57 eV wide at half its height in the cold, and 0.60 eV at 300 K. The two states' parabolas cross 2.5 eV up, which is the classical barrier to capture without light. Any error in HSE06's gap passes into these energies. This capture is at the level (−1/−2), 3.57 eV above the valence-band top and 3.22 eV below the conduction-band bottom. That isn't among the levels above, since the state at a charge of −1 misses being stable by 0.38 eV where it comes nearest. In that state, it has 4 O at 1.85 to 2.19 Å, and one O atom has moved 1.1 Å off its site.", "At a charge of −3 at least one starting structure didn't settle, or rearranged the whole cell, and is left out. Where Cu has a partly filled d or f shell, its levels are less sure, since r²SCAN misplaces such a shell. Much of the conduction-band bottom lies on La, whose 4f levels r²SCAN misplaces, so the defect's levels are less sure than usual."]}, "run_times": {"this_property": ["Our DFT code, r²SCAN single point (18 atoms, 36 k-points): 9 s on 4 vCPUs (AMD EPYC).", "Our DFT code, HSE06 single point with band energies (18 atoms, 30 k-points, bands at 3 k-points): 90 s on 16 vCPUs (AMD EPYC).", "Our DFT code, r²SCAN single point with band energies (18 atoms, 80 k-points, bands at 4 k-points): 16 s on 4 vCPUs (AMD EPYC).", "Our DFT code, r²SCAN DFPT Γ-point phonons, permittivity and Born charges with their ground state (18 atoms, 36 k-points, further k-points of its own for the field's response): 34 s on 16 vCPUs (AMD EPYC).", "pydefect, finite-size charge corrections, 22 runs: 2 to 3 s each on 4 vCPUs, summing to 53 s.", "Its runs, timed or not, include those on the perfect crystal, and any on an element, but not those behind its hull of competing phases."]}}